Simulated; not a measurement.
{"formula": "La6NiRu2", "space_group": "C2/m", "property": "magnetic ground state among collinear orders", "method": {"name": "r²SCAN", "program": "dft", "known_error": "On metals of V to Ni other than oxides and halides in our tests, it told rightly whether a magnet has a net moment or is an antiferromagnet in 82 of 96, made strong magnets' net moments 14% too large on average, and gave moments to 13 of 22 that have no magnetic order. Its competing phases and elements may have used any of our builds. Put on one zero, their energies agreed within 0.13 meV per atom in nine of ten, but about one magnetic run in fifty ended in another state."}, "notes": ["The polarisation is averaged over about 0.1 eV."], "caution": "Some of these results are doubtful; see the notes after them.", "values": {"magnetic_order": "ferromagnetic", "kind_of_order_is_decided_in_this_method": false, "net_moment_μB_per_formula_unit": 0.75, "magnetisation_T": 0.031, "spin_polarisation_at_fermi_level_percent": 12, "list_of_orders": [{"order": "parallel spins", "energy_meV_per_magnetic_atom": 0}, {"order": "no moments", "energy_meV_per_magnetic_atom": 1.6}]}, "structure": {"cell": {"a": 17.151, "b": 4.232, "c": 7.837, "beta": 96.92}, "sites": [["La", "4i", 0.1655, 0, 0.0885], ["La", "4i", 0.1671, 0, 0.5755], ["La", "4i", 0.494, 0, 0.7528], ["Ni", "2a", 0, 0, 0], ["Ru", "4i", 0.3395, 0, 0.6732]], "relaxed_in": "r²SCAN", "starting_structure": "a calculated one from the Alexandria database"}, "ground_state": {"method": "r²SCAN", "program": "dft", "energy_above_hull_meV_per_atom": 41}, "notes_on_the_results": {"notes": ["By their coarse meshes of k-points, the list's energies can be several meV off.", "The magnetic order is undecided, since the lowest states are too close to rank with confidence. One of them has no moments, and the values are for another. The moment lies between the atoms. DFT often gives a metal weak moments that the real one lacks, so this one's may not be real.", "No state is clearly lower than this one, of those found from 11 collinear starts. The list's distances and energies, per La or Ni or Ru atom, are from rougher runs with fewer k-points, on the structure relaxed from parallel spins. With the full k-points, and relaxed only where that promised a gain, the best other state lies 2.0 meV per La or Ni or Ru atom higher. Most of the moment lies outside the spheres of the atoms that count as magnetic, so these energies aren't couplings between those atoms' spins. One rougher run, whose opposed spins are slight within the atomic spheres, ended 0.2 meV per La or Ni or Ru atom below parallel spins, and isn't counted among the other states."]}}